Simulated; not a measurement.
{"formula": "TaNb2Mn8Al", "space_group": "P3m1", "property": "orbital make-up of the electronic states", "method": {"name": "r²SCAN, with Löwdin's projections of the states", "program": "our DFT code", "known_error": "In our tests on 61 crystals, our DFT code and VASP agreed within 0.05 eV on a centre and 1 point on a share nine times in ten, but another choice of orbitals often changes a share by 10 to 60% of itself, and typically moves a centre by 0.1 eV, or by 0.3 for an early metal's d and 0.7 for a metal's p."}, "notes": ["Our DFT code projects the states on free atoms' orbitals, made orthogonal by Löwdin's method, and our own script averages over energy, so counts and shares are approximate.", "A shell's centre is the mean energy of the middle 80% of its filled states, over all its element's atoms, and its marks are the means around their 10% and 90% points. Its count includes its share of the bonds, so a formally empty shell has one too.", "Energies are from the Fermi level, and states are counted down to −12 eV, or −17 for Ta 5d, Nb 4d and Al 3p. A shell may have gaps between its marks, so its centre is a mean and needn't be a level. Weight in a distant band can pull a mark far out, and the centre too.", "Densities of states are of both spins, and are converged to about 5%, except beside narrow peaks and in dips. Those at the Fermi level are averaged over about 0.1 eV, so beside a steep edge they take in its tail.", "The rest of the states lies in shells that aren't named, such as most elements' outer s, or in no orbital, as between the atoms. Most metals' empty p shells aren't projected on, so their neighbours' counts and shares take in part of that weight.", "These states are calculated without spin–orbit coupling, which would split Ta 5d.", "The remaining notes are on the crystal's structure and ground state.", "A non-collinear magnetic order, of which none was calculated, may be lower.", "r²SCAN can give a metal moments that are too large, or that the real one lacks, and can choose the wrong order."], "caution": "The crystal's structure or ground state is in some doubt; see the notes after the results.", "structure": {"cell": {"a": 4.971, "c": 7.929}, "sites": [["Ta", "1a", 0, 0, 0], ["Nb", "1a", 0, 0, 0.3578], ["Nb", "1b", "1/3", "2/3", 0.8548], ["Mn", "1c", "2/3", "1/3", 0.4292], ["Mn", "1c", "2/3", "1/3", 0.9298], ["Mn", "3d", 0.4952, 0.5048, 0.1786], ["Mn", "3d", 0.8387, 0.1613, 0.6763], ["Al", "1b", "1/3", "2/3", 0.4904]], "relaxed_in": "r²SCAN", "starting_structure": "a calculated one, made by putting other elements into a structure from the Materials Project or the Crystallography Open Database and relaxing it with the learned potential PET-OMat"}, "values": {"filled_shells": {"Ta 5d": {"electrons_per_atom": 4.1, "centre_eV": -2.2, "lower_mark_eV": -4.4, "upper_mark_eV": -0.5}, "Nb 4d": {"electrons_per_atom": 4.5, "centre_eV": -2.19, "lower_mark_eV": -4.6, "upper_mark_eV": -0.5}, "Mn 3d": {"electrons_per_atom": 5.7, "centre_eV": -2.78, "lower_mark_eV": -4.3, "upper_mark_eV": -0.9}, "Al 3p": {"electrons_per_atom": 2.6, "centre_eV": -3.3, "lower_mark_eV": -5.6, "upper_mark_eV": -1.0}}, "states_at_the_fermi_level_per_eV_per_atom": 0.67, "mean_states_per_eV_per_atom_in_ranges_from_the_fermi_level": {"−1.5 to 0 eV": 0.96, "−0.3 to 0 eV": 0.66, "0 to 0.3 eV": 0.77, "0 to 1.5 eV": 1.02}, "shares_at_the_fermi_level_percent": {"Mn 3d": 56, "Nb 4d": 21, "Ta 5d": 8, "Al 3p": 2, "the rest": 13}, "states_at_the_fermi_level_per_eV_per_atom_of_its_element": {"Ta 5d": 0.68, "Nb 4d": 0.85, "Mn 3d": 0.56, "Al 3p": 0.16}}, "ground_state": {"method": "r²SCAN", "program": "our DFT code", "energy_above_hull_meV_per_atom": 31, "magnetic_order": "antiferromagnetic"}, "notes_on_the_results": {"notes": ["Within 1.5 eV of the Fermi level the density of states, per eV and atom and averaged over about 0.1 eV, is highest (1.38) at the upper end of that range. Within 1.5 eV of the Fermi level it is lowest (0.62) at −0.10 eV.", "The remaining notes are on the crystal's structure and ground state.", "In its magnetic order, a distortion strains the crystal by up to 1.3% and shifts atoms by up to 0.09 Å, which is averaged out in the structure that is given."]}, "run_times": {"this_property": ["Our DFT code, r²SCAN single point with density of states (24 atoms, 140 k-points, 936-point k-mesh for the density of states, spin-polarised): 7.1 min on 16 vCPUs (AMD EPYC)."]}}